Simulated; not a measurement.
{"formula": "Au3In2", "space_group": "P-3m1", "property": "orbital make-up of the electronic states", "method": {"name": "r²SCAN, with Löwdin's projections of the states", "program": "our DFT code", "known_error": "In our tests on 61 crystals, our DFT code and VASP agreed within 0.05 eV on a centre and 1 point on a share nine times in ten, but another choice of orbitals often changes a share by 10 to 60% of itself, and typically moves a centre by 0.1 eV, or by 0.3 for an early metal's d and 0.7 for a metal's p."}, "notes": ["Our DFT code projects the states on free atoms' orbitals, made orthogonal by Löwdin's method, and our own script averages over energy, so counts and shares are approximate.", "A shell's centre is the mean energy of the middle 80% of its filled states, over all its element's atoms, and its marks are the means around their 10% and 90% points. Its count includes its share of the bonds, so a formally empty shell has one too.", "Energies are from the Fermi level, and states are counted down to −12 eV, or −17 for In 5s and In 5p. A shell may have gaps between its marks, so its centre is a mean and needn't be a level. Weight in a distant band can pull a mark far out, and the centre too.", "Densities of states are of both spins, and are converged to about 5%, except beside narrow peaks and in dips. Those at the Fermi level are averaged over about 0.1 eV, so beside a steep edge they take in its tail.", "The rest of the states lies in shells that aren't named, such as most elements' outer s, or in no orbital, as between the atoms. Most metals' empty p shells aren't projected on, so their neighbours' counts and shares take in part of that weight.", "These states are calculated without spin–orbit coupling, which would split Au 5d and In 5p.", "The remaining notes are on the crystal's structure and ground state.", "A crystal with this formula and space group has been made, but this one began from another, predicted structure, and needn't have the same arrangement of atoms."], "caution": "The crystal's structure or ground state is in some doubt; see the notes after the results.", "values": {"filled_shells": {"Au 5d": {"electrons_per_atom": 9.6, "centre_eV": -4.83, "lower_mark_eV": -6.3, "upper_mark_eV": -3.3}, "In 5s": {"electrons_per_atom": 1.3, "centre_eV": -5.83, "lower_mark_eV": -8.8, "upper_mark_eV": -1.1}, "In 5p": {"electrons_per_atom": 2.2, "centre_eV": -3.78, "lower_mark_eV": -7.5, "upper_mark_eV": -0.6}}, "states_at_the_fermi_level_per_eV_per_atom": 0.26, "mean_states_per_eV_per_atom_in_ranges_from_the_fermi_level": {"−1.5 to 0 eV": 0.32, "−0.3 to 0 eV": 0.26, "0 to 0.3 eV": 0.25, "0 to 1.5 eV": 0.29}, "shares_at_the_fermi_level_percent": {"In 5p": 46, "Au 5d": 16, "In 5s": 15, "the rest": 22}, "states_at_the_fermi_level_per_eV_per_atom_of_its_element": {"Au 5d": 0.069, "In 5s": 0.1, "In 5p": 0.3}}, "structure": {"cell": {"a": 4.62, "c": 5.735}, "sites": [["Au", "1a", 0, 0, 0], ["Au", "2d", "1/3", "2/3", 0.194], ["In", "2d", "1/3", "2/3", 0.6787]], "relaxed_in": "r²SCAN", "starting_structure": "a calculated one from the Materials Project"}, "ground_state": {"method": "r²SCAN", "program": "our DFT code", "energy_above_hull_meV_per_atom": 7, "magnetic_order": "none"}, "notes_on_the_results": {"notes": ["Within 1.5 eV of the Fermi level the density of states, per eV and atom and averaged over about 0.1 eV, is highest (0.35) at −0.90 eV. Within 1.5 eV of the Fermi level it is lowest (0.25) at +0.20 eV.", "The remaining notes are on the crystal's structure and ground state.", "The crystal's relaxation moved far from the starting structure."]}, "run_times": {"this_property": ["Our DFT code, r²SCAN single point with density of states (5 atoms, 486 k-points, 3,072-point k-mesh for the density of states): 32 s on 4 vCPUs (AMD EPYC)."]}}